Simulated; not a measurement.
{"formula": "Y5Ge2Sb2", "space_group": "Cmce", "property": "optical response and colour of a metal", "method": {"name": "r²SCAN+rVV10", "program": "dft", "known_error": "In our tests on 21 metals, its reflectance near 633 nm missed the measured one by 4 percentage points in the median, but by 19 to 28 in copper, TiN and AuAl₂, and in an earlier test by 38 in VN."}, "notes": ["The spectrum is that of independent particles, without local fields or spin–orbit coupling. The free electrons' damping isn't calculated, but taken as 0.1 eV. The transitions between bands are smeared by 0.1 eV, and their lifetimes, which would smooth peaks and dips, are left out.", "A reflectance is a flat surface's at normal incidence, and the colour is that of its mirror reflection in daylight. They and ε are means over polarisations. The film is free-standing and has that mean ε, and the sunlight is AM1.5G. The sphere is far smaller than the wavelength, and a value for a range is a mean over photon energy. The dip is the lowest clear local minimum from 390 to 750 nm, and its place is only rough.", "The lowest plasmon is taken as the first energy at which ε₁ rises through zero with an ε₂ under 2, or under 5 if that zero is sharp. The strongest peak of energy loss can lie far higher. Over 8 eV ε₁ often grazes zero, so the plasmon can be many eV wide, and another zero could have counted. Its energy hasn't been tested against measurement."], "structure": {"cell": {"a": 15.067, "b": 7.909, "c": 7.931}, "sites": [["Y", "4a", 0, 0, 0], ["Y", "16g", 0.1271, 0.1625, 0.3384], ["Ge", "8f", 0, 0.1418, 0.6405], ["Sb", "8d", 0.2043, 0, 0]], "relaxed_in": "r²SCAN+rVV10", "starting_structure": "a calculated one from the Materials Project"}, "values": {"unscreened_plasma_energy_of_free_electrons_eV": 1.85, "least_unscreened_plasma_energy_over_polarisations_eV": 1.52, "polarisation_of_plasmon_and_onset": "along b", "lowest_plasmon_eV": 14.93, "interband_onset_eV": null, "reflectance_percent": {"450 nm": 37, "550 nm": 43, "633 nm": 45, "650 nm": 44}, "permittivity_at_633_nm": {"ε1": 7.1, "ε2": 16}, "dip_in_reflectance": {"wavelength_nm": 410, "reflectance_percent": 37}, "interband_ε2": {"0.5 eV": 27, "0.75 eV": 17, "1 eV": 18, "1.25 eV": 12, "1.5 eV": 13, "2 eV": 16, "3 eV": 10, "5 eV": 9.3}, "colour_CIELAB": {"L*": 71, "a*": 1, "b*": 6, "C*": 6}, "sunlight_absorbed_by_an_opaque_piece_percent": 57, "daylight_through_a_10_nm_film_percent": 32, "width_of_hyperbolic_range_eV": 0.0, "absorption_of_a_small_sphere_in_water_um2_per_um3": {"400 to 700 nm": 15, "700 to 1350 nm": 5.8}, "mean_interband_ε2_from_800_to_2500_nm": 16}, "ground_state": {"method": "r²SCAN+rVV10", "program": "dft", "energy_above_hull_meV_per_atom": 5, "magnetic_order": "none"}, "notes_on_the_results": {"notes": ["The free electrons' plasma energy is 1.85 eV (1.5 along a, 2.0 along b and 2.0 along c). The plasmon is given for light polarised along b, where the crystal conducts best. That polarisation's ε₁ first rises through zero at 0.66 eV, but with an ε₂ of 21 that is too damped to count as a plasmon. The lowest zero that is sharp, or has little loss, is the plasmon at 14.93 eV.", "Up to 8 eV, the mean ε₂ of the transitions between bands has a local peak of 16 at 2.0 eV. For light polarised along b, the ε₂ of the transitions between bands is already over 1 at 0.3 eV, the lowest energy that is looked at, so no onset is given. A clear window, in which it stays under 1 just above the plasmon, is looked for only where the plasmon lies under 5 eV.", "At 633 nm, depending on the polarisation, it reflects 47% along a, 44% along b and 43% along c, a contrast of 4 points.", "The absorption of a small sphere of it in water has no strong, clear peak between 0.5 and 5 eV, but rises to 52 μm² per μm³ by 5 eV. The sphere's plasmon needs ε₁ near −3.5 and a small ε₂.", "From 4.61 eV to 5.46 eV, ε₁ is negative for one polarisation and positive for another, and that is the widest of several such stretches. But to count as hyperbolic it has to be larger in size than ε₂ in both, and no such range is 0.05 eV wide. Within that stretch it comes nearest at 4.70 eV, where ε is −1.2 + 12i along a, 0.50 + 10i along b and 0.99 + 11i along c."]}, "run_times": {"this_property": ["r²SCAN+rVV10 single point with independent-particle optics (18 atoms, 144 k-points, 36-point k-mesh for the optics, 294 bands, k·p interpolation between the k-points): 49 s on 16 vCPUs (AMD EPYC)."]}}